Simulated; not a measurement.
{"formula": "Cr3Ni12In", "space_group": "P4/mmm", "property": "orbital make-up of the electronic states", "method": {"name": "r²SCAN, with Löwdin's projections of the states", "program": "our DFT code", "known_error": "In our tests on 61 crystals, our DFT code and VASP agreed within 0.05 eV on a centre and 1 point on a share nine times in ten, but another choice of orbitals often changes a share by 10 to 60% of itself, and typically moves a centre by 0.1 eV, or by 0.3 for an early metal's d and 0.7 for a metal's p."}, "notes": ["Our DFT code projects the states on free atoms' orbitals, made orthogonal by Löwdin's method, and our own script averages over energy, so counts and shares are approximate.", "A shell's centre is the mean energy of the middle 80% of its filled states, over all its element's atoms, and its marks are the means around their 10% and 90% points. Its count includes its share of the bonds, so a formally empty shell has one too.", "Energies are from the Fermi level, and states are counted down to −12 eV, or −17 for Cr 3d, In 5s and In 5p. A shell may have gaps between its marks, so its centre is a mean and needn't be a level. Weight in a distant band can pull a mark far out, and the centre too.", "Densities of states are of both spins, and are converged to about 5%, except beside narrow peaks and in dips. Those at the Fermi level are averaged over about 0.1 eV, so beside a steep edge they take in its tail.", "The rest of the states lies in shells that aren't named, such as most elements' outer s, or in no orbital, as between the atoms. Most metals' empty p shells aren't projected on, so their neighbours' counts and shares take in part of that weight.", "These states are calculated without spin–orbit coupling, which would split In 5p.", "The remaining notes are on the crystal's structure and ground state.", "r²SCAN puts the magnetic metals Cr, Fe and Co too low in energy beside many of their compounds, so one that has been made can seem unstable, most of all where that element is among its competing phases.", "r²SCAN can give a metal moments that are too large, or that the real one lacks, and can choose the wrong order."], "caution": "The crystal's structure or ground state is in some doubt; see the notes after the results.", "values": {"filled_shells": {"Cr 3d": {"electrons_per_atom": 5.1, "centre_eV": -2.45, "lower_mark_eV": -4.6, "upper_mark_eV": -0.4}, "Ni 3d": {"electrons_per_atom": 8.8, "centre_eV": -2.03, "lower_mark_eV": -3.8, "upper_mark_eV": -0.6}, "In 5s": {"electrons_per_atom": 1.3, "centre_eV": -6.83, "lower_mark_eV": -9.4, "upper_mark_eV": -2.4}, "In 5p": {"electrons_per_atom": 2.5, "centre_eV": -4.17, "lower_mark_eV": -7.3, "upper_mark_eV": -1.6}}, "states_at_the_fermi_level_per_eV_per_atom": 0.98, "mean_states_per_eV_per_atom_in_ranges_from_the_fermi_level": {"−1.5 to 0 eV": 1.85, "−0.3 to 0 eV": 1.29, "0 to 0.3 eV": 0.82, "0 to 1.5 eV": 0.68}, "shares_at_the_fermi_level_percent": {"Ni 3d": 72, "Cr 3d": 22, "In 5p": 1, "the rest": 5}, "states_at_the_fermi_level_per_eV_per_atom_of_its_element": {"Cr 3d": 1.14, "Ni 3d": 0.93, "In 5s": 0.039, "In 5p": 0.16}}, "structure": {"cell": {"a": 3.573, "c": 14.255}, "sites": [["Cr", "1a", 0, 0, 0], ["Cr", "2g", 0, 0, 0.2439], ["Ni", "1c", 0.5, 0.5, 0], ["Ni", "1d", 0.5, 0.5, 0.5], ["Ni", "2h", 0.5, 0.5, 0.2437], ["Ni", "4i", 0, 0.5, 0.1223], ["Ni", "4i", 0, 0.5, 0.3638], ["In", "1b", 0, 0, 0.5]], "relaxed_in": "r²SCAN", "starting_structure": "a guess, made by putting other elements into a known structure and scaling its cell"}, "ground_state": {"method": "r²SCAN", "program": "our DFT code", "energy_above_hull_meV_per_atom": 38, "magnetic_order": "ferrimagnetic", "kind_of_order_is_decided_in_this_method": false}, "notes_on_the_results": {"notes": ["Within 1.5 eV of the Fermi level the density of states, per eV and atom and averaged over about 0.1 eV, is highest (2.55) at the lower end of that range. Within 1.5 eV of the Fermi level it is lowest (0.44) at +1.00 eV.", "The remaining notes are on the crystal's structure and ground state.", "The magnetic order is undecided, since the lowest states are too close to rank with confidence."]}, "run_times": {"this_property": ["Our DFT code, r²SCAN single point with density of states (16 atoms, 300 k-points, 1,620-point k-mesh for the density of states, spin-polarised): 2.5 min on 16 vCPUs (Intel Xeon)."]}}